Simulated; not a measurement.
{"formula": "Be2Si2AsP3", "space_group": "C2", "property": "point defect", "of": {"defect": "Li on Be's site"}, "method": {"name": "HSE06 supercell at one k-point, with the atoms held where r²SCAN left them after a search in PBEsol, and corrected for its size", "program": "VASP 6.6.1, with our DFT code for the band gap and the permittivities, and pydefect 0.10.1 for the correction", "known_error": "Only two deep acceptors' levels were checked, which were 0.06 and 0.13 eV deeper than measured."}, "notes": ["Charges from +1 to −1 were calculated, in a supercell of 48 atoms whose images lie 9.7 Å apart. There, at one mean-value k-point, away from Γ, VASP relaxed eight defect structures with PBEsol, and then, with r²SCAN, the best at each charge that the defect held. A relaxation stops, often at its first step in the second functional, once it is predicted to gain under 4 meV more in the first or 8 meV in the second, and that gain is counted. One that runs out of steps may have up to 50 meV left. The size correction (after Kumagai and Oba) uses a static permittivity of 9.9 to 10.3 by axis.", "Only the nearest neighbours are listed, so longer bonds may be left out.", "A shallow level's depth isn't the hybrid's own, since the model takes its mass and permittivity from the study in r²SCAN.", "The remaining notes are on the crystal's structure and ground state.", "The gap in r²SCAN is typically 20 to 30% too narrow, by our tests."], "caution": "Some of these results are doubtful; see the notes after them.", "structure": {"cell": {"a": 11.519, "b": 5.168, "c": 5.174, "beta": 116.53}, "sites": [["Be", "4c", 0.128, 0, 0.8702], ["Si", "4c", 0.1268, 0.4867, 0.3824], ["As", "2a", 0, 0.761, 0], ["P", "2b", 0, 0.2283, 0.5], ["P", "4c", 0.25, 0.2424, 0.2379]], "relaxed_in": "r²SCAN", "starting_structure": "a calculated one from the Open Quantum Materials Database"}, "values": {"host_band_gap_eV": 1.68, "stable_charges": [0, -1], "transition_levels": [{"charges": "0/-1", "above_valence_band_eV": 0.06, "below_conduction_band_eV": 1.62, "kind": "shallow acceptor"}]}, "ground_state": {"method": "r²SCAN", "program": "our DFT code", "energy_above_hull_meV_per_atom": 4, "magnetic_order": "none"}, "notes_on_the_results": {"notes": ["VASP then ran HSE06 on two of the defect's structures and on the perfect cell, with the atoms held. Those are the states that were stable in r²SCAN or might become so, and the hybrid hasn't tested any other charge. The valence-band top is the perfect cell's highest level, moved by r²SCAN's step from its k-point to the true top, and the gap of 1.7 eV is HSE06's by our DFT code.", "As the Fermi level rises through the gap, the defect's charge goes from 0 to −1. (0/−1) is shallow: no deeper state of its hole was found, and a hydrogen-like model with a calculated band mass of 0.45 free-electron masses binds it by roughly 0.061 eV. No positive state was found to be stable in the gap.", "Counting from the valence-band top, the study from r²SCAN's energies, in the same gap, has (0/−1) shallow, about 0.061 eV from the valence-band top by a hydrogen-like model.", "At a charge of −1, it has 3 P at 2.31 Å and 1 As at 2.37 Å, where Be had 3 P at 2.18 Å and 1 As at 2.24 Å.", "In HSE06 some of the charge is in a band at a charge of 0, so that state is left out.", "These further numbers aren't settled. A state at a charge of 0 isn't counted, since some of the charge is in a band. If it is counted, then by HSE06's own states, at 0 and −1, (0/−1) lies 0.32 eV above the valence-band top. The energy of so spread a hole depends on the cell. At its one k-point, the perfect crystal's highest filled level lies 0.16 eV below the valence-band top, and the hole gains up to 0.16 eV by exchange with itself."]}, "run_times": {"this_property": ["Our DFT code, r²SCAN single point (8 atoms, 75 k-points): 9 s on 4 vCPUs (AMD EPYC).", "Our DFT code, HSE06 single point with band energies (8 atoms, 128 k-points, bands at 1 k-point): 62 s on 16 vCPUs (AMD EPYC).", "Our DFT code, r²SCAN single point with band energies (8 atoms, 128 k-points, bands at 4 k-points): 11 s on 4 vCPUs (AMD EPYC).", "Our DFT code, r²SCAN DFPT Γ-point phonons, permittivity and Born charges with their ground state (8 atoms, 144 k-points, 9×9×9 k-mesh for the density and further k-points of its own for the field's response): 47 s on 16 vCPUs (AMD EPYC).", "pydefect, finite-size charge corrections, 8 runs: 2 to 3 s each on 4 vCPUs (AMD EPYC), summing to 18 s.", "Its runs, timed or not, include those on the perfect crystal, and the semilocal search for the defect's structures."]}}